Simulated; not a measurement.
{"formula": "ScMgPt2", "space_group": "P4/mmm", "property": "electron–phonon coupling and superconductivity", "method": {"name": "An attempt at harmonic phonons and their coupling to the electrons by linear response in PBEsol, with spin–orbit coupling", "program": "dft", "known_error": "In our tests on 11 heavy superconductors it gave 0.4 to 3.4 times the measured transition temperatures, and typically 0.8 times."}, "notes": ["The second relaxation has no spin–orbit coupling.", "It's in PBEsol since we don't run r²SCAN's linear response with spin–orbit coupling."], "values": {"electron_phonon_coupling_lambda": null, "superconducting_temperature_K": null}, "structure": {"cell": {"a": 3.338, "c": 5.963}, "sites": [["Sc", "1a", 0, 0, 0], ["Mg", "1b", 0, 0, 0.5], ["Pt", "2h", 0.5, 0.5, 0.2544]], "relaxed_in": "r²SCAN", "starting_structure": "a calculated one from the Open Quantum Materials Database"}, "ground_state": {"method": "r²SCAN", "program": "dft", "energy_above_hull_meV_per_atom": 0, "magnetic_order": "none"}, "notes_on_the_results": {"notes": ["No value is given. In PBEsol it has an imaginary harmonic phonon, of 2.1i meV at q = (0.33, 0.33, 0) in the reciprocal axes of the cell that is given. The crystal may distort, or be held by its atoms' own motion, or the functional may be wrong. A mode this small can also come from too few k-points. In that phonon, Pt has 61% of the atoms' mean square displacement, Mg 28% and Sc 11%. That displacement is 100% in the plane of a and b. Of the mean square motion between Pt and its nearest neighbours (Mg, Sc and Pt), 2% is along the bonds and the rest across them. The interpolated phonons have a larger imaginary one, of 3.6i meV, which may be a real instability or the interpolation's fault. For the linear response, the crystal was first relaxed again in PBEsol, where its volume is 1.6% smaller."]}, "run_times": {"this_property": ["PBEsol single point (4 atoms, 128 k-points): 4 s on 4 vCPUs (Intel Xeon).", "PBEsol relaxation, 2 runs (4 atoms, 5 steps): 12 s (576 k-points) and 21 s (3,150 k-points) on 4 vCPUs (Intel Xeon).", "PBEsol+SOC DFPT electron–phonon coupling with its ground state, Boltzmann resistivity and Eliashberg equations, completed despite an imaginary phonon (4 atoms, 486 k-points, 18-point q-mesh, 18,000-point fine k- and q-mesh): 45 min on 60 vCPUs (Intel Xeon).", "Together these used 45 vCPU-hours."]}}